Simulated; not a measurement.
{"formula": "ZnCrO4", "space_group": "Cmcm", "property": "dielectric response", "method": {"name": "r²SCAN perturbation theory, at 0 K", "program": "dft", "known_error": "In our tests against measurements, in r²SCAN, electronic permittivities under 5, in transition metals' compounds, were typically 10% off (4 crystals), and static ones under 20 were 4% off (85, mostly measured at room temperature)."}, "notes": ["The indices and the reflectance, at normal incidence, hold well below the gap and above the vibrations, and the polarisability is by Clausius and Mossotti's relation. A single permittivity is a mean over directions, and the single index and the reflectance follow from the mean electronic permittivity. The principal indices are listed lowest first, and the birefringence is their spread.", "Tensors have x along a and y in the plane of a and b, and a Born tensor is that of the atom at its site's listed position, with a row for each direction of the field. An element's sites are numbered in the structure's order.", "The listed frequencies are harmonic, at Γ and transverse, with each degenerate set given once. Stability away from Γ wasn't calculated.", "The remaining notes are on the crystal's structure and ground state.", "The gap in r²SCAN is typically 20 to 30% too narrow, by our tests."], "structure": {"cell": {"a": 5.503, "b": 8.281, "c": 6.279}, "sites": [["Zn", "4a", 0, 0, 0], ["Cr", "4c", 0, 0.3587, 0.25], ["O", "8f", 0, 0.2461, 0.0412], ["O", "8g", 0.2481, 0.974, 0.25]], "relaxed_in": "r²SCAN", "starting_structure": "a calculated one from the Materials Project"}, "values": {"static_permittivity": 10.1, "electronic_permittivity": 4.42, "ionic_permittivity": 5.7, "refractive_index": 2.1, "principal_refractive_indices": [1.999, 2.095, 2.209], "birefringence": 0.21, "reflectance_below_the_gap": 0.126, "electronic_polarisability_Å3_per_formula_unit": 9.1, "static_permittivity_tensor": [[13.9, 0, 0], [0, 8.9, 0], [0, 0, 7.6]], "electronic_permittivity_tensor": [[4.88, 0, 0], [0, 4.39, 0], [0, 0, 4.0]], "born_charges_e": [{"site": "Zn", "mean": 2.8, "tensor": [[3.24, 0, 0], [0, 2.76, -1.01], [0, 0.73, 2.4]]}, {"site": "Cr", "mean": 3.42, "tensor": [[3.87, 0, 0], [0, 3.41, 0], [0, 0, 2.99]]}, {"site": "O1", "mean": -1.28, "tensor": [[-0.48, 0, 0], [0, -1.67, -0.99], [0, -1.25, -1.7]]}, {"site": "O2", "mean": -1.83, "tensor": [[-3.08, 1.33, 0], [1.24, -1.41, 0], [0, 0, -1.0]]}], "infrared_active_frequencies_cm-1": [120, 158, 158, 204, 216, 242, 288, 376, 397, 412, 416, 807, 850, 956, 970], "permittivity_that_each_adds": [0.34, 0.31, 1.25, 1.07, 1.22, 0.07, 0.3, 0.0, 0.0, 0.09, 0.06, 0.53, 0.16, 0.18, 0.12], "other_optical_frequencies_cm-1": [124, 132, 159, 162, 173, 220, 233, 321, 362, 378, 402, 404, 413, 414, 775, 848, 957, 983], "highest_polar_longitudinal_frequency_cm-1": 1025}, "ground_state": {"method": "r²SCAN", "program": "dft", "energy_above_hull_meV_per_atom": 0, "magnetic_order": "none"}, "notes_on_the_results": {"notes": ["Of the 5.70 that the ions add to the mean permittivity, 1.25 comes from the vibration at 158 cm⁻¹ (kinetic energy 58% O and 36% Zn), 1.22 from that at 216 cm⁻¹ (69% O and 27% Zn) and 1.07 from that at 204 cm⁻¹ (74% Zn and 17% O). The lowest vibration that adds 0.1 or more is at 120 cm⁻¹ (71% Zn and 28% O), and adds 0.34. The polar vibrations' mean frequency, weighted by what each adds and taken over inverse squares, is 198 cm⁻¹.", "The lowest optical vibration's kinetic energy is 71% Zn and 28% O, and the highest one's 67% O and 33% Cr.", "The structure's symmetry forbids piezoelectricity."]}, "run_times": {"this_property": ["r²SCAN DFPT Γ-point phonons, permittivity and Born charges with their ground state (12 atoms, 128 k-points, further k-points of its own for the field's response): 3.3 min on 4 vCPUs (AMD EPYC 7R43)."]}}